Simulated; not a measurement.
{"formula": "MnTaNbO6", "space_group": "P4_2nm", "property": "phonon spectrum", "method": {"name": "harmonic phonons by finite displacements in r²SCAN+U", "program": "Our DFT code for the forces and phonopy 4.13 for the interpolation, with our own scripts for the force constants and sums", "known_error": "In our tests of r²SCAN, 11 of 136 crystals with a measured structure had an imaginary mode, and in 7 crystals whose lowest mode was at 20i to 73i cm⁻¹, VASP's lay within 9 cm⁻¹ of it."}, "notes": ["The force constants are from frozen waves at 8 distinct wavevectors, on a superlattice that is at least 9 Å across.", "Its magnetic state has less symmetry than its space group, as has any distortion that comes with it, which can split modes, and where it makes two kinds of one named point, the softer is listed.", "The LO–TO splitting is from Born charges and ε∞ found by perturbation theory in our DFT code with PBEsol+U, on the crystal as relaxed in PBEsol+U, with a U of 3.9 eV on Mn, so the longitudinal modes and the highest frequency are less sure than the rest.", "The zone's boundary is listed only where a wave doubles the cell.", "The dispersion's lines are in the reciprocal axes of the conventional cell, and run from Γ up to the wave that doubles the primitive cell. A point with * is interpolated, which is least sure for the lowest branches, and can make a real mode imaginary. At ζ = 0 the longitudinal modes have their shift for that direction. On a superlattice under 10 Å across, a low mode with * can be off by half or more, as one was in our test of HfVGe. The moments make some equivalent directions unlike. Each line is only one of those, and its indices don't say which.", "A negative frequency is an imaginary one.", "The values leave out spin–orbit coupling.", "The remaining notes are on the crystal's structure and ground state.", "In our tests on oxides of divalent Mn or Ni, the gap in r²SCAN with a U was mostly too narrow, by up to 1.8 eV.", "r²SCAN+U can choose the wrong magnetic order, or give one to a crystal that really has none."], "caution": "Some of these results are doubtful; see the notes after them.", "structure": {"cell": {"a": 4.778, "c": 9.315}, "sites": [["Mn", "2a", 0, 0, 0], ["Ta", "2a", 0, 0, 0.3328], ["Nb", "2a", 0, 0, 0.6676], ["O", "4c", 0.1854, 0.1854, 0.4995], ["O", "4c", 0.2066, 0.2066, 0.1813], ["O", "4c", 0.207, 0.207, 0.8187]], "relaxed_in": "r²SCAN+U (U = 1.7 eV on Mn)", "starting_structure": "a calculated one from the Alexandria database"}, "values": {"has_imaginary_modes": true, "most_imaginary_frequency_cm-1": -43, "most_imaginary_at": "M", "highest_frequency_cm-1": 867, "optical_frequencies_at_gamma_cm-1": [-38, -38, 114, 114, 117, 126, 168, 168, 182, 183, 183, 198, 198, 207, 227, 239, 249, 249, 250, 267, 267, 270, 289, 289, 294, 297, 387, 387, 396, 406, 413, 413, 425, 425, 427, 435, 490, 490, 504, 517, 526, 526, 550, 550, 571, 591, 670, 673, 690, 842, 867], "frequencies_at_zone_boundary_cm-1": {"M": [-43, -43, 54, 54, 94, 94, 98, 98, 145, 145, 190, 190, 208, 208, 217, 217, 241, 241, 258, 258, 277, 277, 305, 305, 319, 319, 325, 325, 340, 340, 344, 344, 367, 367, 416, 416, 424, 424, 435, 435, 475, 475, 503, 503, 524, 524, 556, 556, 660, 660, 793, 793, 811, 811], "A": [-38, -38, 62, 62, 95, 95, 137, 138, 148, 148, 184, 184, 194, 196, 214, 214, 216, 217, 233, 233, 292, 298, 306, 306, 319, 319, 330, 330, 357, 360, 360, 361, 373, 373, 400, 409, 409, 409, 465, 465, 473, 473, 474, 478, 529, 529, 557, 557, 657, 662, 793, 795, 808, 811], "Z": [-30, -30, 54, 54, 87, 87, 124, 124, 144, 144, 155, 155, 177, 177, 188, 188, 213, 213, 255, 255, 260, 260, 262, 262, 289, 289, 295, 295, 390, 390, 412, 412, 415, 415, 418, 418, 432, 432, 481, 481, 498, 498, 528, 528, 550, 550, 581, 581, 669, 669, 698, 698, 862, 862], "X": [44, 44, 106, 106, 115, 115, 137, 137, 143, 143, 159, 159, 191, 191, 217, 217, 223, 223, 252, 252, 269, 269, 272, 272, 300, 300, 302, 302, 360, 360, 368, 368, 392, 392, 393, 393, 440, 440, 459, 459, 497, 497, 529, 529, 554, 554, 599, 600, 653, 653, 785, 785, 820, 820], "R": [59, 59, 88, 88, 118, 118, 140, 140, 152, 152, 166, 166, 199, 199, 206, 206, 213, 213, 235, 235, 240, 240, 272, 272, 308, 308, 321, 321, 367, 367, 373, 373, 380, 380, 411, 411, 428, 428, 476, 476, 490, 490, 527, 527, 549, 549, 598, 598, 654, 654, 789, 789, 815, 815]}, "dispersion_cm-1": {"(ζ, 0, 0)": {"ζ = 0": [-38, -38, 0, 0, 0, 114, 115, 117, 126, 168, 170, 183, 183, 195, 198, 207, 227, 239, 244, 249, 250, 263, 267, 270, 289, 289, 294, 297, 349, 387, 388, 396, 406, 413, 418, 425, 427, 427, 435, 490, 504, 517, 524, 526, 549, 550, 571, 591, 670, 673, 690, 762, 842, 867], "ζ = 1/4*": [-6, 51, 57, 84, 99, 105, 118, 122, 151, 159, 170, 177, 177, 195, 207, 208, 221, 240, 244, 249, 249, 267, 272, 279, 280, 285, 296, 310, 358, 367, 380, 386, 398, 402, 406, 413, 430, 435, 447, 471, 501, 508, 508, 536, 554, 564, 581, 589, 659, 667, 733, 780, 830, 850], "ζ = 1/2": [44, 44, 106, 106, 115, 115, 137, 137, 143, 143, 159, 159, 191, 191, 217, 217, 223, 223, 252, 252, 269, 269, 272, 272, 300, 300, 302, 302, 360, 360, 368, 368, 392, 392, 393, 393, 440, 440, 459, 459, 497, 497, 529, 529, 554, 554, 599, 600, 653, 653, 785, 785, 820, 820]}, "(ζ, ζ, 0)": {"ζ = 0": [-38, -38, 0, 0, 0, 114, 115, 117, 126, 168, 170, 183, 183, 195, 198, 207, 227, 239, 244, 249, 250, 263, 267, 270, 289, 289, 294, 297, 349, 387, 388, 396, 406, 413, 418, 425, 427, 427, 435, 490, 504, 517, 524, 526, 549, 550, 571, 591, 670, 673, 690, 762, 842, 867], "ζ = 1/4*": [-5, 47, 62, 76, 103, 113, 118, 134, 141, 159, 166, 166, 196, 203, 207, 231, 240, 241, 241, 249, 258, 267, 275, 281, 283, 293, 297, 316, 348, 363, 366, 375, 393, 397, 401, 415, 424, 433, 447, 480, 488, 499, 506, 528, 546, 551, 554, 590, 640, 672, 757, 796, 822, 843], "ζ = 1/2": [-43, -43, 54, 54, 94, 94, 98, 98, 145, 145, 190, 190, 208, 208, 217, 217, 241, 241, 258, 258, 277, 277, 305, 305, 319, 319, 325, 325, 340, 340, 344, 344, 367, 367, 416, 416, 424, 424, 435, 435, 475, 475, 503, 503, 524, 524, 556, 556, 660, 660, 793, 793, 811, 811]}, "(0, 0, ζ)": {"ζ = 0": [-38, -38, 0, 0, 0, 114, 114, 117, 126, 168, 168, 182, 183, 183, 198, 198, 207, 227, 240, 249, 249, 267, 267, 270, 283, 289, 289, 294, 387, 387, 396, 406, 413, 413, 425, 425, 427, 435, 489, 490, 490, 504, 526, 526, 550, 550, 571, 591, 667, 673, 690, 692, 855, 867], "ζ = 1/4*": [-35, -34, 31, 31, 67, 106, 106, 129, 131, 156, 156, 164, 183, 183, 201, 206, 206, 220, 229, 251, 251, 265, 265, 284, 285, 289, 289, 292, 388, 388, 401, 410, 412, 412, 424, 428, 428, 429, 485, 486, 493, 502, 527, 527, 550, 550, 574, 588, 668, 671, 694, 695, 857, 866], "ζ = 1/2": [-30, -30, 54, 54, 87, 87, 124, 124, 144, 144, 155, 155, 177, 177, 188, 188, 213, 213, 255, 255, 260, 260, 262, 262, 289, 289, 295, 295, 390, 390, 412, 412, 415, 415, 418, 418, 432, 432, 481, 481, 498, 498, 528, 528, 550, 550, 581, 581, 669, 669, 698, 698, 862, 862]}}, "density_of_states": {"bin_width_cm-1": 50, "percent_of_modes": [2, 6, 8, 9, 11, 11, 5, 10, 9, 6, 6, 5, 1, 3, 1, 3, 3, 0], "percent_imaginary": 0.7}, "mean_frequency_cm-1": null, "zero_point_energy_meV_per_atom": null, "vibrational_entropy_J_per_K_mol_atoms": null, "isochoric_heat_capacity_J_per_K_mol_atoms": null}, "ground_state": {"method": "r²SCAN+U", "program": "our DFT code", "energy_above_hull_meV_per_atom": 25, "magnetic_order": "antiferromagnetic"}, "notes_on_the_results": {"notes": ["There are imaginary modes at 4 of the 8 wavevectors that were calculated. The lowest calculated mode is 43i cm⁻¹ at M. It has 62% of its kinetic energy on Ta and 38% on Nb, and moves the atoms mostly perpendicular to c. So the crystal would distort at 0 K, unless zero-point motion prevents it. Heat can make such a structure stable, which harmonic phonons can't show.", "The optical frequencies at Γ are without the shift of the longitudinal modes, which takes none above the highest.", "The sums over the modes don't count as values, since they need every mode to be real. With every imaginary mode, which is 0.7% of all, taken as a real one of the same size, the sums over the zone give a mean frequency of 352 cm⁻¹, a zero-point energy of 65.5 meV per atom, and at 298 K an entropy of 20.4 and a heat capacity of 19.2 J/(K·mol of atoms). The lowest gap in the spectrum runs from 600 to 638 cm⁻¹.", "The forces are those of its calculated antiferromagnetic order at 0 K.", "The remaining notes are on the crystal's structure and ground state.", "Another structure of this formula, one from the Materials Project in space group P2_12_12, lies 25 meV per atom below the crystal."]}, "run_times": {"this_property": ["Our DFT code, r²SCAN+U single point, 245 runs (spin-polarised): from 28 s (36 atoms, 64 k-points) to 2.6 min (72 atoms, 32 k-points) on 16 vCPUs (AMD EPYC), summing to 4.2 h.", "Our DFT code, PBEsol+U single point (36 atoms, 24 k-points, spin-polarised): 42 s on 4 vCPUs (AMD EPYC).", "Our DFT code, PBEsol+U single point (36 atoms, 90 k-points, spin-polarised): 32 s on 16 vCPUs (AMD EPYC).", "Our DFT code, PBEsol+U relaxation (36 atoms, 24 k-points, spin-polarised, 5 steps): 19 s on 16 vCPUs (AMD EPYC).", "Our DFT code, PBEsol+U single point with band energies, 2 runs (36 atoms, 90 k-points, spin-polarised): 33 s (bands at 5 k-points) and 74 s (bands at 67 k-points) on 16 vCPUs (AMD EPYC).", "Our DFT code, PBEsol+U DFPT permittivity and Born charges with their ground state (36 atoms, 32 k-points, further k-points of its own for the field's response, spin-polarised): 91 s on 16 vCPUs (AMD EPYC).", "phonopy, phonon spectrum and thermal properties from given force constants (18 atoms): 6 s on 4 vCPUs (AMD EPYC).", "phonopy, phonon density of states from given force constants (18 atoms): 3 s on 4 vCPUs (AMD EPYC).", "phonopy, phonon dispersion from given force constants (18 atoms): 2 s on 4 vCPUs (AMD EPYC).", "Together these used 68 vCPU-hours."]}}